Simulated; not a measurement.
{"formula": "GdCo2CmO6", "space_group": "Pmc2_1", "property": "refractive index and optical absorption", "method": {"name": "r²SCAN+U by independent particles, moved to HSE06's gap, without excitons, local fields, phonons or spin–orbit coupling", "program": "dft", "known_error": "In our test on pyrite, in which so large a shift was set by d levels, this method put the edge of absorption over 1 eV too high."}, "notes": ["Spin–orbit coupling, which is left out, narrows the band gap by an estimated 0.49 eV, and may move the onsets by as much. A solar cell's efficiency could be far from this one.", "The onsets share the error of HSE06's gap. We have no test on such magnets, and in our tests on four magnetic dioxides of actinides HSE06 missed the measured gap by 0.3 eV on average.", "The remaining notes are on the crystal's structure and ground state.", "Nearly all the compounds of Cm from which the hull is built are copies of like elements' compounds, so a missing competing phase is likelier than usual.", "In our tests on oxides, the gap in r²SCAN with a U missed measured ones by 0.5 eV on average, and was about as often too wide as too narrow.", "With spin–orbit coupling a gap in r²SCAN+U is usually too narrow, so it needn't be nearer the real one than the gap without.", "r²SCAN+U can choose the wrong magnetic order, or give one to a crystal that really has none."], "caution": "Some of these results are doubtful; see the notes after them.", "values": {"refractive_index_at_long_wavelengths": 2.42, "electronic_permittivity": 5.86, "refractive_index_at_589_nm": 2.56, "refractive_index_at_589_nm_by_polarisation": {"along a": 2.56, "along b": 2.55, "along c": 2.58}, "birefringence_at_long_wavelengths": 0.023, "birefringence_at_589_nm": 0.034, "abbe_number": null, "onset_of_direct_absorption_at_1_per_μm_eV": 2.89, "onset_above_band_gap_eV": 0.28, "onset_of_direct_absorption_at_10_per_μm_eV": 3.36, "direct_absorption_at_589_nm_per_μm": 0, "efficiency_of_an_ideal_solar_cell_0.5_μm_thick_by_direct_absorption_percent": 6.3}, "structure": {"cell": {"a": 7.508, "b": 5.288, "c": 5.409}, "sites": [["Gd", "2a", 0, 0.2373, 0], ["Co", "4c", 0.2475, 0.2503, 0.4457], ["Cm", "2b", 0.5, 0.2619, 0.895], ["O", "2a", 0, 0.3371, 0.4243], ["O", "2b", 0.5, 0.1703, 0.4613], ["O", "4c", 0.202, 0.0433, 0.7362], ["O", "4c", 0.2903, 0.4557, 0.1545]], "relaxed_in": "r²SCAN+U (U = 2.3 eV on Co)", "starting_structure": "a guess, made by putting other elements into another crystal's structure, with its cell estimated from like compounds, by learned potentials and a fit to DFT's volumes"}, "ground_state": {"method": "r²SCAN+U", "program": "dft", "energy_above_hull_meV_per_atom": 21, "magnetic_order": "antiferromagnetic"}, "notes_on_the_results": {"notes": ["The shift to HSE06's gap, of 1.33 eV, is probably set by d or f levels. It would then be false for the other transitions, and this spectrum far from the real one.", "Every transition is moved up by 1.33 eV, which makes the least direct gap 2.68 eV, as in HSE06. The band gap in HSE06 is 2.61 eV, and without phonons nothing is absorbed between the two.", "The transition across r²SCAN+U's least direct gap, at Γ, is weak: its Kane energy 2|p|²/m is 0.02 eV, as a mean over polarisations (0.00 along a, 0.06 along b and 0.00 along c). No transition at that point up to 3.0 eV higher has a mean Kane energy of 1 eV.", "Some polarisation reaches 1 per μm at 2.74 eV, and at 2.90 eV all of them do, a spread of 0.16 eV. By axis, it is first reached at 2.89 eV along a, 2.74 eV along b and 2.89 eV along c.", "Up to 10 eV, the mean ε₂, smoothed by 0.1 eV, has peaks of 6.0 at 4.4 eV and 4.8 at 7.5 eV.", "The mean index rises by 0.1391 from 656 to 486 nm, for an Abbe number of 11.2, which doesn't count, since the crystal absorbs at or near those wavelengths.", "Sunlight (AM1.5G) offers 4.9 mA/cm² above the band gap of 2.61 eV, of which a film 500 nm thick on a mirror, with no reflection at its front, absorbs 3.0 by direct transitions. With only the radiative loss of a perfect absorber with that gap, a film's efficiency would be 6.3%.", "In a magnet one shift for all transitions is crude, and those within an ion's own shell, which colour many such crystals, are missing. Its magnetic order, with its orbitals, has less symmetry than the given structure, and so adds to any difference between polarisations. Domains, or warmth, would average that part out. If p, d or f levels of Cm form a band edge, spin–orbit coupling mixes them, which can brighten a weak or forbidden transition, though not one that parity forbids, and can shrink the spread between polarisations. r²SCAN+U misplaces the f levels of Gd and Cm, so the transitions from or to them are unreliable.", "The order of its spins splits polarisations that the given structure makes alike, so the spread of the onsets is unsure, and the birefringence may owe something to that order.", "If this gap lies between the filled and the empty d levels of Co, HSE06 may overstate it, since in pyrite it sets such levels over 1 eV farther apart than GW does (Zhang and Jiang, 2021, Front. Chem. 9, 747972). The onsets would then be too high, and the index too low."]}, "run_times": {"this_property": ["HSE06 single point with band energies (20 atoms, 32 k-points, bands at 3 k-points, spin-polarised): 35 min on 16 vCPUs (Intel Xeon).", "r²SCAN+U single point with independent-particle optics, 2 runs (20 atoms, 200 k-points, spin-polarised): 9.7 min (1 k-point for the optics, 93 empty bands) and 23 min (119 empty bands, k·p interpolation between the k-points) on 16 vCPUs.", "Together these used 18 vCPU-hours."]}}